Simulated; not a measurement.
{"formula": "Sc2Ni2Au", "space_group": "P4/mbm", "property": "orbital make-up of the electronic states", "method": {"name": "r²SCAN, with Löwdin's projections of the states", "program": "our DFT code", "known_error": "In our tests on 61 crystals, our DFT code and VASP agreed within 0.05 eV on a centre and 1 point on a share nine times in ten, but another choice of orbitals often changes a share by 10 to 60% of itself, and typically moves a centre by 0.1 eV, or by 0.3 for an early metal's d and 0.7 for a metal's p."}, "notes": ["Our DFT code projects the states on free atoms' orbitals, made orthogonal by Löwdin's method, and our own script averages over energy, so counts and shares are approximate.", "A shell's centre is the mean energy of the middle 80% of its filled states, over all its element's atoms, and its marks are the means around their 10% and 90% points. Its count includes its share of the bonds, so a formally empty shell has one too.", "Energies are from the Fermi level, and states are counted down to −12 eV, or −17 for Sc 3d. A shell may have gaps between its marks, so its centre is a mean and needn't be a level. Weight in a distant band can pull a mark far out, and the centre too.", "Densities of states are of both spins, and are converged to about 5%, except beside narrow peaks and in dips. Those at the Fermi level are averaged over about 0.1 eV, so beside a steep edge they take in its tail.", "The rest of the states lies in shells that aren't named, such as most elements' outer s, or in no orbital, as between the atoms. Most metals' empty p shells aren't projected on, so their neighbours' counts and shares take in part of that weight.", "The d shell of Sc is wide enough to take in part of the neighbours' states, so its weight in the filled states and at the Fermi level can be too high.", "These states are calculated without spin–orbit coupling, which would split Au 5d."], "values": {"filled_shells": {"Sc 3d": {"electrons_per_atom": 1.9, "centre_eV": -2.37, "lower_mark_eV": -5.1, "upper_mark_eV": -0.4}, "Ni 3d": {"electrons_per_atom": 8.9, "centre_eV": -2.0, "lower_mark_eV": -3.1, "upper_mark_eV": -1.1}, "Au 5d": {"electrons_per_atom": 9.6, "centre_eV": -5.1, "lower_mark_eV": -5.7, "upper_mark_eV": -3.4}}, "states_at_the_fermi_level_per_eV_per_atom": 0.72, "mean_states_per_eV_per_atom_in_ranges_from_the_fermi_level": {"−1.5 to 0 eV": 0.81, "−0.3 to 0 eV": 0.57, "0 to 0.3 eV": 0.9, "0 to 1.5 eV": 0.72}, "shares_at_the_fermi_level_percent": {"Sc 3d": 47, "Ni 3d": 22, "Au 5d": 2, "the rest": 29}, "states_at_the_fermi_level_per_eV_per_atom_of_its_element": {"Sc 3d": 0.85, "Ni 3d": 0.39, "Au 5d": 0.069}}, "structure": {"cell": {"a": 6.912, "c": 3.344}, "sites": [["Sc", "4g", 0.1747, 0.6747, 0], ["Ni", "4h", 0.3767, 0.8767, 0.5], ["Au", "2b", 0, 0, 0.5]], "relaxed_in": "r²SCAN", "starting_structure": "a calculated one from the Alexandria database"}, "ground_state": {"method": "r²SCAN", "program": "our DFT code", "energy_above_hull_meV_per_atom": 53, "magnetic_order": "none"}, "notes_on_the_results": {"notes": ["Within 1.5 eV of the Fermi level the density of states, per eV and atom and averaged over about 0.1 eV, is highest (1.97) at the lower end of that range. Within 1.5 eV of the Fermi level it is lowest (0.52) at −0.40 eV."]}, "run_times": {"this_property": ["Our DFT code, r²SCAN single point with density of states (10 atoms, 275 k-points, 2,000-point k-mesh for the density of states): 20 s on 16 vCPUs (AMD EPYC)."]}}